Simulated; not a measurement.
{"formula": "RuPS", "space_group": "P2_1/c", "property": "orbital make-up of the electronic states", "method": {"name": "r²SCAN, with Löwdin's projections of the states", "program": "our DFT code", "known_error": "In our tests on 61 crystals, our DFT code and VASP agreed within 0.05 eV on a centre and 1 point on a share nine times in ten, but another choice of orbitals often changes a share by 10 to 60% of itself, and typically moves a centre by 0.1 eV, or by 0.3 for an early metal's d and 0.7 for a metal's p."}, "notes": ["Our DFT code projects the states on free atoms' orbitals, made orthogonal by Löwdin's method, and our own script averages over energy, so counts and shares are approximate.", "A shell's centre is the mean energy of the middle 80% of its filled states, over all its element's atoms, and its marks are the means around their 10% and 90% points. Its count includes its share of the bonds, so a formally empty shell has one too.", "Energies are from the valence-band top, and states are counted down to −12 eV, or −17 for P 3p and S 3p. A shell may have gaps between its marks, so its centre is a mean and needn't be a level. Weight in a distant band can pull a mark far out, and the centre too.", "The shares of the highest filled and the lowest empty state are means over any states that are degenerate with them. Those within 0.3 eV can differ, since a flatter band nearby can outweigh that state.", "The rest of the states lies in shells that aren't named, such as most elements' outer s, or in no orbital, as between the atoms. Most metals' empty p shells aren't projected on, so their neighbours' counts and shares take in part of that weight."], "caution": "The crystal's structure or ground state is in some doubt; see the notes after the results.", "values": {"filled_shells": {"Ru 4d": {"electrons_per_atom": 7.2, "centre_eV": -2.68, "lower_mark_eV": -6.2, "upper_mark_eV": -0.9}, "P 3p": {"electrons_per_atom": 3.3, "centre_eV": -3.67, "lower_mark_eV": -8.0, "upper_mark_eV": -1.0}, "S 3p": {"electrons_per_atom": 4.2, "centre_eV": -4.92, "lower_mark_eV": -7.9, "upper_mark_eV": -1.5}}, "shares_within_0.3_eV_of_the_valence_band_top_percent": {"Ru 4d": 57, "P 3p": 21, "S 3p": 15, "the rest": 7}, "shares_within_0.3_eV_of_the_conduction_band_bottom_percent": {"Ru 4d": 61, "S 3p": 28, "P 3p": 7, "the rest": 4}, "shares_of_the_highest_filled_state_percent": {"Ru 4d": 41, "P 3p": 27, "S 3p": 23, "the rest": 9}, "shares_of_the_lowest_empty_state_percent": {"Ru 4d": 64, "S 3p": 27, "P 3p": 6, "the rest": 3}}, "structure": {"cell": {"a": 5.747, "b": 5.772, "c": 5.812, "beta": 110.7}, "sites": [["Ru", "4e", 0.226, 0.0023, 0.2073], ["P", "4e", 0.3489, 0.1216, 0.6278], ["S", "4e", 0.1646, 0.6211, 0.309]], "relaxed_in": "r²SCAN", "starting_structure": "a calculated one from the Materials Project"}, "ground_state": {"method": "r²SCAN", "program": "our DFT code", "energy_above_hull_meV_per_atom": 92, "magnetic_order": "none"}, "notes_on_the_results": {"notes": ["The remaining notes are on the crystal's structure and ground state.", "The crystal lies 92 meV per atom above another structure of this formula, one from our own calculations in space group P2_1/c too but with its atoms arranged differently.", "At its size, the gap in r²SCAN is typically 20 to 40% too narrow, by our tests, and can be under half the real one."]}, "run_times": {"this_property": ["Our DFT code, r²SCAN single point with density of states (12 atoms, 180 k-points, 1,100-point k-mesh for the density of states): 29 s on 16 vCPUs (AMD EPYC)."]}}